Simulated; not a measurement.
{"formula": "TaO2", "space_group": "P4_2/mnm", "property": "orbital make-up of the electronic states", "method": {"name": "r²SCAN, with Löwdin's projections of the states", "program": "our DFT code", "known_error": "In our tests on 61 crystals, our DFT code and VASP agreed within 0.05 eV on a centre and 1 point on a share nine times in ten, but another choice of orbitals often changes a share by 10 to 60% of itself, and typically moves a centre by 0.1 eV, or by 0.3 for an early metal's d and 0.7 for a metal's p."}, "notes": ["Our DFT code projects the states on free atoms' orbitals, made orthogonal by Löwdin's method, and our own script averages over energy, so counts and shares are approximate.", "A shell's centre is the mean energy of the middle 80% of its filled states, over all its element's atoms, and its marks are the means around their 10% and 90% points. Its count includes its share of the bonds, so a formally empty shell has one too.", "What a shell has below the lowest energy that is counted, as in the 2s bands of N, O and F, is left out, so its count can be short.", "Energies are from the Fermi level, and states are counted down to −12 eV. A shell may have gaps between its marks, so its centre is a mean and needn't be a level. Weight in a distant band can pull a mark far out, and the centre too.", "Densities of states are of both spins, and are converged to about 5%, except beside narrow peaks and in dips. Those at the Fermi level are averaged over about 0.1 eV, so beside a steep edge they take in its tail.", "The rest of the states lies in shells that aren't named, such as most elements' outer s, or in no orbital, as between the atoms. Most metals' empty p shells aren't projected on, so their neighbours' counts and shares take in part of that weight.", "These states are calculated without spin–orbit coupling, which would split Ta 5d.", "The remaining notes are on the crystal's structure and ground state.", "A real form can lie above another if it is made at high pressure or temperature. DFT can also misrank two forms, as r²SCAN puts rutile above anatase, and hcp Co above bcc."], "structure": {"cell": {"a": 4.963, "c": 2.852}, "sites": [["Ta", "2a", 0, 0, 0], ["O", "4f", 0.2849, 0.2849, 0]], "relaxed_in": "r²SCAN", "starting_structure": "a calculated one from the Materials Project"}, "values": {"filled_shells": {"Ta 5d": {"electrons_per_atom": 2.7, "centre_eV": -5.57, "lower_mark_eV": -8.8, "upper_mark_eV": -0.4}, "O 2p": {"electrons_per_atom": 4.9, "centre_eV": -6.33, "lower_mark_eV": -8.6, "upper_mark_eV": -4.5}}, "states_at_the_fermi_level_per_eV_per_atom": 0.37, "mean_states_per_eV_per_atom_in_ranges_from_the_fermi_level": {"−1.5 to 0 eV": 0.2, "−0.3 to 0 eV": 0.3, "0 to 0.3 eV": 0.44, "0 to 1.5 eV": 0.39}, "shares_at_the_fermi_level_percent": {"Ta 5d": 85, "O 2p": 12, "the rest": 3}, "states_at_the_fermi_level_per_eV_per_atom_of_its_element": {"Ta 5d": 0.94, "O 2p": 0.069}}, "ground_state": {"method": "r²SCAN", "program": "our DFT code", "energy_above_hull_meV_per_atom": 84, "magnetic_order": "none"}, "notes_on_the_results": {"notes": ["Within 1.5 eV of the Fermi level the density of states, per eV and atom and averaged over about 0.1 eV, is highest (0.54) at the upper end of that range. Within 1.5 eV of the Fermi level it is lowest (0.12) at the lower end of that range.", "The remaining notes are on the crystal's structure and ground state.", "Another structure of this formula, in space group I4_1/a, lies 44 meV per atom below the crystal."]}, "run_times": {"this_property": ["Our DFT code, r²SCAN single point with density of states (6 atoms, 588 k-points, 3,887-point k-mesh for the density of states): 13 s on 4 vCPUs (Intel Xeon)."]}}